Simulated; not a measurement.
{"formula": "Sr3AlP3", "space_group": "Cmce", "property": "lattice thermal conductivity", "of": {"temperature_K": 600}, "method": {"name": "the phonons' Boltzmann equation with three-phonon, four-phonon and isotope scattering, and wave-like tunnelling between branches, on forces from r²SCAN+rVV10", "program": "The DFT code, phono3py 4.13 and FourPhonon 1.3, with our own scripts for the force constants", "known_error": "In our test of r²SCAN near 300 K on 7 crystals with such strongly damped phonons, it was typically a factor of 1.4 from the measured value, and mostly too low."}, "notes": ["The crystal is taken as perfectly ordered, and any mixing of its elements on one kind of site, as in a solid solution, would usually lower the conductivity, and greatly if their masses differ widely.", "The conductivity is a mean over directions, for the perfect lattice as it is at 0 K, whether or not that survives to this temperature.", "The force constants were fitted to the forces in 50 randomly displaced supercells, with Born charges found by perturbation theory with r²SCAN.", "The strongest bonds set the cubic forces' share, which says little of a loosely held atom.", "The carriers' medians are weighted by the heat that each mode carries, and that of the free path needn't be the product of the other two. These medians follow whichever modes still carry the heat, so more scattering can raise them.", "Branches are counted from the lowest at each wavevector.", "The phonons' mesh has 210 wavevectors, and a listed mode's share of the heat is that of all its equivalent wavevectors together. The modes nearest Γ also stand for the longer waves that the mesh misses, so their shares, and those of the lowest frequencies, depend on the mesh.", "Tunnelling between branches is in the conductivity, and is left out of the shares of the heat and of the medians.", "An element's sites are numbered in the order in which the structure lists them.", "Wavevectors q are in the reciprocal axes of the conventional cell.", "The remaining notes are on the crystal's structure and ground state.", "The gap in r²SCAN+rVV10 is typically 20 to 30% too narrow, by our tests."], "caution": "Some of these results are doubtful; see the notes after them.", "structure": {"cell": {"a": 18.642, "b": 6.435, "c": 12.372}, "sites": [["Sr", "8f", 0, 0.1688, 0.1529], ["Sr", "16g", 0.1772, 0.1848, 0.8684], ["Al", "8d", 0.4159, 0, 0], ["P", "8f", 0, 0.2075, 0.4003], ["P", "16g", 0.1576, 0.2004, 0.6189]], "relaxed_in": "r²SCAN+rVV10", "starting_structure": "a calculated one from the Alexandria database"}, "values": {"conductivity_W_per_m_K": 1.4, "conductivity_by_axis_W_per_m_K": {"a": 1.3, "b": 1.2, "c": 1.5}, "isotopically_pure_conductivity_W_per_m_K": 1.4, "conductivity_in_100_nm_grains_W_per_m_K": 1.0, "conductivity_by_axis_within_one_100_nm_grain_W_per_m_K": {"a": 1.0, "b": 0.95, "c": 1.1}, "frequency_below_which_heat_is_carried_in_100_nm_grains_cm-1": {"50%": 46, "90%": 113}, "percent_of_heat_by_the_lowest_three_branches_in_100_nm_grains": 67, "lattice_thermal_diffusivity_mm2_per_s": 0.88, "isochoric_heat_capacity_MJ_per_m3_K": 1.53, "heat_carriers": {"median_free_path_nm": 25, "median_speed_km_per_s": 2.6, "median_lifetime_ps": 8.8, "percent_of_heat_capacity_that_carries_half_the_heat": 0.36}, "frequency_below_which_heat_is_carried_cm-1": {"50%": 38, "90%": 92}, "percent_of_heat_by_frequency_cm-1": {"0 to 20": 15, "20 to 40": 41, "40 to 60": 23, "60 to 80": 9, "80 to 100": 3, "100 to 120": 3, "120 to 140": 2, "over 140": 4}, "percent_of_heat_by_branch": {"1": 26, "2": 29, "3": 21, "4": 4, "5": 5, "6": 2, "7 to 84": 14}, "modes_that_carry_the_most_heat": [{"branch": 2, "at": "q = (0, 0, 1/5)", "equivalent_wavevectors": 2, "frequency_cm-1": 16, "speed_km_per_s": 3.0, "lifetime_ps": 90, "percent_of_heat": 5.8}, {"branch": 2, "at": "q = (0, 1/7, 0)", "equivalent_wavevectors": 2, "frequency_cm-1": 22, "speed_km_per_s": 2.9, "lifetime_ps": 49, "percent_of_heat": 4.7}, {"branch": 3, "at": "q = (0, 1/7, 1/5)", "equivalent_wavevectors": 4, "frequency_cm-1": 47, "speed_km_per_s": 4.9, "lifetime_ps": 10, "percent_of_heat": 4.2}, {"branch": 1, "at": "q = (0, 0, 1/5)", "equivalent_wavevectors": 2, "frequency_cm-1": 14, "speed_km_per_s": 2.6, "lifetime_ps": 74, "percent_of_heat": 3.7}, {"branch": 3, "at": "q = (1/3, 0, 1/5)", "equivalent_wavevectors": 4, "frequency_cm-1": 40, "speed_km_per_s": 4.7, "lifetime_ps": 11, "percent_of_heat": 3.4}, {"branch": 2, "at": "q = (1/3, 1/7, 0)", "equivalent_wavevectors": 4, "frequency_cm-1": 27, "speed_km_per_s": 2.9, "lifetime_ps": 24, "percent_of_heat": 3.2}, {"branch": 1, "at": "q = (1/3, 0, 0)", "equivalent_wavevectors": 2, "frequency_cm-1": 15, "speed_km_per_s": 2.6, "lifetime_ps": 57, "percent_of_heat": 3.2}, {"branch": 3, "at": "q = (0, 0, 1/5)", "equivalent_wavevectors": 2, "frequency_cm-1": 30, "speed_km_per_s": 5.4, "lifetime_ps": 13, "percent_of_heat": 2.9}], "heat_capacity_weighted_anharmonic_linewidth_percent_of_frequency": 4.5, "cubic_forces_at_classical_thermal_displacements_percent_of_harmonic": 26, "four_phonon_percent_of_heat_carrying_phonons_scattering": 10, "tunnelling_percent_of_conductivity": 20}, "ground_state": {"method": "r²SCAN+rVV10", "program": "dft", "energy_above_hull_meV_per_atom": 0, "magnetic_order": "none"}, "notes_on_the_results": {"notes": ["The conductivity would be 9% higher without four-phonon scattering, and unchanged in the relaxation-time approximation.", "Our own correction for the longest sound waves, which phono3py's mesh samples poorly, gives 16% of the conductivity.", "The grains' walls are taken to scatter every phonon. The conductivity in grains includes 0.28 W/(m K) of tunnelling, which was calculated again with the walls' scattering added to the modes' widths. The values by axis within one grain include tunnelling.", "Tunnelling isn't calculated again for the mean values without four-phonon scattering and with one isotope of each element, but is held at 0.28 W/(m K).", "By the fitted force constants, the lowest optical mode at Γ is 54 cm⁻¹, moving the atoms mostly along a, with 72% of its kinetic energy on Sr (42% on Sr2 and 30% on Sr1) and 23% on P (16% on P2); and the lowest mode of the waves that double the cell, at q = (0, 0, 1/2), is 34 cm⁻¹, moving the atoms mostly along a, with 72% of its kinetic energy on Sr (47% on Sr2 and 25% on Sr1) and 22% on P (15% on P2). Under 40 cm⁻¹ the fit can be off by tens of cm⁻¹, and can hide a weak instability. A mode can be low because its atoms are heavy, so these shares needn't show which atom is held most loosely.", "At 600 K its phonons are strongly damped. Heat then also shifts their frequencies, which is left out, and can change the value by a third or more.", "A separate calculation of its harmonic spectrum, by frozen waves, found no imaginary mode at its own wavevectors.", "The remaining notes are on the crystal's structure and ground state.", "Learned potentials relaxed some other structures of this formula and put them higher, and DFT didn't calculate them, so one may still be lower."]}, "run_times": {"this_property": ["Drawing of randomly displaced supercells: 2 s on 4 vCPUs (Intel Xeon).", "r²SCAN+rVV10 single point, 54 runs: from 10 s (84 atoms, 3 k-points) to 91 s (140 atoms, 2×2×2 k-mesh) on 16 vCPUs (AMD EPYC), summing to 23 min.", "r²SCAN DFPT permittivity and Born charges with their ground state (28 atoms, 45 k-points, further k-points of its own for the field's response): 1.9 min on 16 vCPUs (AMD EPYC).", "phono3py and FourPhonon, phonon Boltzmann transport with three-phonon scattering and randomly sampled four-phonon processes, after a fit of force constants to given forces (28 atoms, 210 three-phonon q-points): 10 min on 16 vCPUs (AMD EPYC).", "Together these used 9.4 vCPU-hours."]}}